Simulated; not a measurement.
{"formula": "Cr4ZnC2P", "space_group": "P-6m2", "property": "electric field gradients and quadrupole couplings", "method": {"name": "r²SCAN", "program": "dft", "known_error": "In our tests on 74 crystals, none a known magnet or with a U, 83 quadrupole couplings lay typically 10% from the measured ones, but small ones can be far off, and in four salts with nearly degenerate d orbitals Fe's Mössbauer splittings were mostly 1.6 to 3 times too large."}, "notes": ["The gradients are for atoms at rest. Vzz is the tensor's principal value of largest size. A coupling is the size of eQVzz/h, for the isotope's tabulated quadrupole moment Q (Stone, IAEA, INDC(NDS)-0833, 2021). A site's number counts its element's sites in the structure's order.", "The gradients are those of the magnetic state, whose order, uneven filling of the orbitals or slight distortion can give a site a gradient or an asymmetry that the structure's symmetry forbids. Where it makes a site's atoms differ, the largest is given. An NQR line leaves out the hyperfine field of that order, which would split it.", "The remaining notes are on the crystal's structure and ground state.", "r²SCAN puts the magnetic metals Cr, Fe and Co too low in energy beside many of their compounds, so one that has been made can seem unstable, most of all where that element is among its competing phases.", "r²SCAN can give a metal moments that are too large, or that the real one lacks, and can choose the wrong order."], "caution": "Some of these results are doubtful; see the notes after them.", "structure": {"cell": {"a": 3.024, "c": 11.654}, "sites": [["Cr", "2g", 0, 0, 0.357], ["Cr", "2h", "1/3", "2/3", 0.1805], ["Zn", "1a", 0, 0, 0], ["C", "2i", "2/3", "1/3", 0.2632], ["P", "1d", "1/3", "2/3", 0.5]], "relaxed_in": "r²SCAN", "starting_structure": "a calculated one from the Open Quantum Materials Database"}, "values": {"sites": {"Cr1": {"Vzz_1e21_V_per_m2": 0.62, "asymmetry": 0.0, "isotope": "53Cr", "quadrupole_coupling_size_MHz": 2.24, "highest_NQR_line_MHz": 1.12}, "Cr2": {"Vzz_1e21_V_per_m2": 2.96, "asymmetry": 0.0, "isotope": "53Cr", "quadrupole_coupling_size_MHz": 10.7, "highest_NQR_line_MHz": 5.37}, "Zn": {"Vzz_1e21_V_per_m2": -10.4, "asymmetry": 0.0, "Vzz_axis": "along c", "isotope": "67Zn", "quadrupole_coupling_size_MHz": 30.6, "highest_NQR_line_MHz": 9.19}, "C": {"Vzz_1e21_V_per_m2": 0.39, "asymmetry": 0.0}, "P": {"Vzz_1e21_V_per_m2": -4.55, "asymmetry": 0.0}}}, "ground_state": {"method": "r²SCAN", "program": "dft", "energy_above_hull_meV_per_atom": 93, "magnetic_order": "antiferromagnetic"}, "notes_on_the_results": {"notes": ["At Cr1, Cr2, C and P, a coarser mesh of k-points may change the gradient by up to a quarter, or by 0.04 × 10²¹ V/m² where it is small."]}, "run_times": {"this_property": ["r²SCAN single point with electric field gradients, 2 runs (16 atoms, spin-polarised): 32 s (768 k-points) and 69 s (1,323 k-points) on 16 vCPUs (Intel Xeon)."]}}